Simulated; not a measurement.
{"material": "amorphous In₂₈Zn₂₈Ga₂₆Al₁₈ oxide", "nominal_atomic_percent": {"Al": 7.63, "Ga": 11.02, "In": 11.86, "O": 57.63, "Zn": 11.86}, "how_its_cells_were_made": "The learned potential PET-MAD-S 1.6 cooled 6 melts of about 100 atoms (starting temperature 3200 to 3500 K) at 71 to 78 K/ps, with its pressure corrected to DFT's, to 45% of their starting temperature, and then to 300 K in a few ps. VASP, in r²SCAN+rVV10 without spin, then relaxed each glass's atoms and volume at 0 K. Springs kept the hot anions from pairing. So fast a quench leaves more disorder than a real glass has, and the composition may really crystallise or unmix.", "cells": 6, "density": {"method": "The volume that VASP's r²SCAN+rVV10 gave after the learned potential's quench.", "known_error": "It was 4% from the measured density (root mean square) in 45 oxide glasses and dense films.", "g_per_cm3": 5.47}, "thermal_conductivity": {"method": "Calculated by the harmonic theory of Allen and Feldman, in r²SCAN+rVV10 without spin, by our plane-wave PAW DFT code. That relaxed each cell's atoms again at its volume, to 0.003 eV/Å, and found its force constants by perturbation theory, at 500 eV and Γ. They were interpolated to 4×4×4 wavevectors, with the long-ranged forces of the Born charges. A mode's diffusivity sums its couplings to the others by the heat flux, and we gave that sum's delta function a Gaussian's standard deviation of 1 to 1.1 meV, which is four spacings of the lower half of the modes. The modes have Bose–Einstein statistics, and the structure is frozen at every temperature. Anharmonicity, the long free paths of sound waves, any electrons' heat and a film's interfaces are left out.", "known_error": "It usually reads low, and it failed its check on films. For about 55 bulk oxide glasses at room temperature, it gave a median 0.8 of the measured value, and 0.65 to 1.1 for eight in ten. About a quarter of those were measured as diffusivities, which we multiplied by our own heat capacities. For 19 oxide and nitride films the median was 0.8 too, but that range was 0.5 to 1.6, and it predicted the changes between one laboratory's films no better than assuming none. In–Zn and In–Ga–Zn oxides read 0.45 to 0.75, and no oxide of Hf or Zr could be checked. Other temperatures are nearly unchecked, and the cold values can be much lower still, as Si₃N₄'s was at 100 K.", "numerical_tests": "In tests on three to fourteen oxide cells each, other k-points, a higher cutoff or HSE06 moved the value at 300 K by under 2%. Twice the atoms moved Al₂O₃'s by 2%, and SiO₂'s by −1 ± 8%. VASP's force constants, with our own sum, agreed within 3% in two cells.", "cautions": ["Some of these results are doubtful; see the notes after them."], "at_300_k_w_per_m_k": 0.783, "its_standard_error_over_the_cells": 0.02, "by_cell_at_300_k_w_per_m_k": {"1": 0.849, "2": 0.733, "3": 0.738, "4": 0.859, "5": 0.771, "6": 0.751}, "thermal_diffusivity_at_300_k_mm2_per_s": 0.307, "by_temperature_w_per_m_k": {"100 K": 0.434, "150 K": 0.574, "200 K": 0.669, "250 K": 0.736, "300 K": 0.783, "400 K": 0.841, "500 K": 0.873, "600 K": 0.892}, "notes_on_the_results": {"cautions": ["In cells 4 and 5, some interpolated modes away from Γ are imaginary, and are left out."]}}, "minimum_thermal_conductivity": {"method": "Cahill and Pohl's formula, for comparison, with the speeds of sound from Voigt's averages of VASP's r²SCAN+rVV10 elastic constants. For those a learned potential proposed how the ions follow a strain.", "known_error": "For about 75 oxides and nitrides, the value at 300 K was a median 1.0 times the measured one, and 0.7 to 1.6 for eight in ten. Such cells' Young's moduli average about a fifth under the measured ones, so the speeds are probably a tenth low.", "longitudinal_and_transverse_speeds_km_per_s": [5.38, 2.77], "at_300_k_w_per_m_k": 1.0, "at_high_temperature_w_per_m_k": 1.1}, "thermodynamics": {"method": "Our harmonic sums over the same r²SCAN+rVV10 modes of our DFT code, at constant volume.", "known_error": "They weren't checked against measurements. They leave out anharmonicity, expansion, the glass transition and the configurational entropy.", "heat_capacity_j_per_g_k": {"100 K": 0.201, "150 K": 0.295, "200 K": 0.369, "250 K": 0.425, "300 K": 0.466, "400 K": 0.52, "500 K": 0.55, "600 K": 0.569}, "vibrational_entropy_at_300_k_j_per_k_and_mole_of_atoms": 20.3, "zero_point_energy_mev_per_atom": 68.1}, "vibrations": {"method": "Our sums over the same harmonic r²SCAN+rVV10 modes and Allen–Feldman diffusivities of our DFT code, with the cells pooled. A participation ratio is 1 where all atoms share a mode's energy equally.", "known_error": "They weren't checked against measurements. In four cells of various glasses, VASP's wavenumbers agreed within about 5 cm⁻¹ (root mean square). So small a cell describes the lowest band poorly, and overstates a localised mode's participation ratio.", "columns": ["per cent of the modes", "their mean diffusivity in mm²/s", "per cent of the conductivity at 300 K", "their mean participation ratio at Γ", "per cent of the infrared intensity at Γ, by the Born charges of every cell"], "by_wavenumber_per_cm": {"0 to 50": [1.5, 0.955, 6.3, 0.13, 0.3], "50 to 100": [8.2, 0.466, 16.2, 0.25, 1.0], "100 to 150": [11.0, 0.4, 18.4, 0.31, 2.0], "150 to 200": [9.6, 0.365, 14.3, 0.37, 3.7], "200 to 250": [8.2, 0.312, 10.1, 0.39, 4.7], "250 to 300": [7.4, 0.252, 7.0, 0.39, 5.7], "300 to 350": [6.5, 0.218, 5.0, 0.34, 7.4], "350 to 400": [6.0, 0.208, 4.2, 0.3, 7.7], "400 to 450": [5.9, 0.221, 4.0, 0.27, 11.4], "450 to 500": [5.7, 0.222, 3.6, 0.27, 11.4], "500 to 550": [5.5, 0.219, 3.2, 0.24, 9.4], "550 to 600": [5.6, 0.2, 2.7, 0.23, 8.6], "600 to 650": [5.1, 0.178, 2.0, 0.19, 6.6], "650 to 700": [4.6, 0.153, 1.4, 0.16, 5.8], "700 to 750": [3.6, 0.134, 0.8, 0.12, 5.3], "750 to 800": [2.6, 0.11, 0.4, 0.09, 4.0], "800 to 850": [1.8, 0.115, 0.3, 0.07, 3.5], "850 to 900": [0.6, 0.033, 0.0, 0.04, 1.0], "900 to 950": [0.3, 0.013, 0.0, 0.02, 0.4]}}, "dielectric_response": {"method": "Perturbation theory in r²SCAN+rVV10 by our DFT code, on a shifted 2×2×2 mesh, with the ions' part from the harmonic modes at Γ. One soft mode can dominate that part in a cell, so these are medians over every cell.", "known_error": "These weren't themselves checked against measurements. In 356 oxide cells both constants were a median 2% above those of a method in VASP, whose static constant erred by about 25% against measured oxides. That one was 1.6 to 1.8 times too high for five of nine films with much La or Zr, and only 0.4 to 0.6 of the four highest measured constants, those of Nb₂O₅, SrTa₂O₆, LaLuO₃ and a bismuth borate.", "electronic_dielectric_constant": 3.8, "static_dielectric_constant": 13.0, "mean_born_charges_e": {"Al": 2.78, "Ga": 2.88, "In": 3.19, "O": -2.01, "Zn": 2.12}}, "run_times": ["r²SCAN+rVV10 relaxation, perturbation theory with a field and Allen–Feldman sums in our DFT code, 6 runs (97 to 104 atoms): 561 to 776 s each on 16 vCPUs (AMD EPYC)."]}